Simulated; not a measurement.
{"formula": "Sr5Te4Se", "space_group": "I4/mmm", "property": "effective masses", "method": {"name": "r²SCAN+rVV10 without spin–orbit coupling or phonons, as the bare bands' conductivity masses, averaged over each edge's carriers at 300 K", "program": "The DFT code and BoltzTraP2 26.3.1", "known_error": "In our tests against HSE06 with spin–orbit coupling, r²SCAN's mean masses were 8% off for the electrons of 12 semiconductors and 13% off for the holes of nine, which were mostly too light."}, "notes": ["A carrier's mass is the harmonic mean over directions.", "The distance to the next band is the least at one k-point, among the states within 0.1 eV of the edge.", "Spin–orbit coupling on its heavy atoms can change the masses markedly.", "Spin–orbit coupling splits a degenerate valence top, and can make the holes' density-of-states mass lighter.", "Coordinates of k are in the reciprocal axes of the conventional cell.", "The remaining notes are on the crystal's structure and ground state.", "The gap in r²SCAN+rVV10 is typically 20 to 30% too narrow, by our tests.", "With spin–orbit coupling a gap in r²SCAN+rVV10 is usually too narrow, so it needn't be nearer the real one than the gap without."], "values": {"electron_mass_mₑ": 0.37, "electron_masses_by_direction_mₑ": {"in the ab plane": 0.34, "along c": 0.43}, "electron_density_of_states_mass_mₑ": 0.72, "effective_density_of_conduction_states_at_300_K_per_cm3": 1.5e+19, "conduction_bottom_at": "zone-boundary point k = (0, 0, 1)", "distance_to_the_next_conduction_band_eV": 0.02, "hole_mass_mₑ": 0.68, "hole_masses_by_direction_mₑ": {"in the ab plane": 0.51, "along c": 1.8}, "hole_density_of_states_mass_mₑ": 1.2, "effective_density_of_valence_states_at_300_K_per_cm3": 3.1e+19, "valence_top_at": "Γ", "distance_to_the_next_valence_band_eV": 0.0}, "structure": {"cell": {"a": 4.664, "c": 32.897}, "sites": [["Sr", "2a", 0, 0, 0], ["Sr", "4e", 0, 0, 0.2], ["Sr", "4e", 0, 0, 0.4043], ["Te", "4e", 0, 0, 0.099], ["Te", "4e", 0, 0, 0.3016], ["Se", "2b", 0, 0, 0.5]], "relaxed_in": "r²SCAN+rVV10", "starting_structure": "a calculated one from the Alexandria database"}, "ground_state": {"method": "r²SCAN+rVV10", "program": "dft", "energy_above_hull_meV_per_atom": 19, "magnetic_order": "none"}, "notes_on_the_results": {"notes": ["Two bands meet at the valence top."]}, "run_times": {"this_property": ["r²SCAN+rVV10 single point with band energies (10 atoms, 25 k-points, bands at 30 k-points): 15 s on 4 vCPUs (AMD EPYC).", "r²SCAN+rVV10 single point with band energies, 5 runs (10 atoms, 25 k-points): from 13 s (bands at 70 k-points) to 20 s (bands at 320 k-points) on 16 vCPUs (AMD EPYC), summing to 81 s.", "BoltzTraP2, band interpolation and Boltzmann transport (10 atoms, 8 bands, 322 irreducible k-points): 16 s on 4 vCPUs (Intel Xeon).", "Together these used 24 vCPU-minutes."]}}